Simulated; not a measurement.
{"formula": "RbH", "space_group": "Fm-3m", "property": "point defect", "of": {"defect": "Ca on Rb's site"}, "method": {"name": "r²SCAN+rVV10 supercell at one k-point, searched from several starting structures in PBEsol, corrected for its size, and set against HSE06's band edges", "program": "VASP 6.6.1, with our DFT code for the band edges and the permittivity, and pydefect 0.10.1 for the correction"}, "notes": ["Charges from +1 to −1 were calculated, in a supercell of 54 atoms whose images lie 12.6 Å apart. There, at one mean-value k-point, away from Γ, VASP relaxed ten defect structures with PBEsol, and then, with r²SCAN+rVV10, the best at each charge that the defect held. A relaxation stops, often at its first step in the second functional, once it is predicted to gain under 4 meV more in the first or 8 meV in the second, and that gain is counted. One that runs out of steps may have up to 50 meV left. The size correction (after Kumagai and Oba) uses a static permittivity of 7.2.", "The remaining notes are on the crystal's structure and ground state.", "The gap in r²SCAN+rVV10 is typically 20 to 30% too narrow, by our tests."], "caution": "Some of these results are doubtful; see the notes after them.", "structure": {"cell": {"a": 5.948}, "sites": [["Rb", "4a", 0, 0, 0], ["H", "4b", 0.5, 0.5, 0.5]], "relaxed_in": "r²SCAN+rVV10", "starting_structure": "a measured one, of the deuterated compound, from the Crystallography Open Database"}, "values": {"host_band_gap_eV": 3.9, "stable_charges": [1, 0], "transition_levels": [{"charges": "+1/0", "above_valence_band_eV": 3.77, "below_conduction_band_eV": 0.13, "kind": "shallow donor"}], "formation_energy_with_fermi_level_at_valence_band_top_eV": {"+1": -2.21, "0": 1.56}, "formation_energy_with_fermi_level_in_mid_gap_eV": -0.26, "growth_for_these_energies": {"chemical_potentials_from_elements_at_0_K_eV": {"Ca": -0.97, "Rb": 0.0}, "in_equilibrium_with": ["elemental Rb", "solid CaH₂ from the Materials Project"]}}, "ground_state": {"method": "r²SCAN+rVV10", "program": "our DFT code", "energy_above_hull_meV_per_atom": 0, "magnetic_order": "none"}, "notes_on_the_results": {"notes": ["Aligned by the mean electrostatic potential, HSE06's valence-band top lies 0.43 eV below r²SCAN+rVV10's, and its conduction-band bottom 0.26 eV above r²SCAN+rVV10's, whose gap is 3.22 eV with the supercell's settings. Unless it is said below, a deep level stays put while those edges move, so its depth changes by that edge's shift.", "The level (+1/0) is shallow: no deeper state of its electron was found by a search that began in PBEsol, and a hydrogen-like model with a calculated band mass of 0.48 free-electron masses binds it by roughly 0.13 eV.", "At a charge of +1, it has 6 H at 2.40 Å, where Rb had 6 H at 2.97 Å.", "By these energies the crystal can't form from H₂ at 1000 K and 1 bar (−0.71 eV for H), so the growth that needs the least of that gas is taken, whether or not it is the best.", "At a charge of −1 the extra electrons spread widely from each of the search's usual starting structures that settled in PBEsol, whose conduction band lies too low. So three distorted starting structures were relaxed again at a k-point where that band lies 0.61 eV higher. The lowest structure that kept those electrons localised was relaxed in r²SCAN+rVV10 at the usual k-point, but gave no such state there. A DX centre isn't ruled out.", "With the Fermi level at the valence-band top, the formation energy is 6.58 eV at a charge of −1. By these runs that charge is never stable, and in a larger cell the defect may not keep it.", "With the Fermi level less than 2.21 eV above the valence-band top its energy is below zero, so it would form until it had pushed the Fermi level back.", "Only the nearest neighbours are listed, so longer bonds may be left out. HSE06 often makes so wide a gap too narrow, by a few tenths of an eV or, in the widest, by over 2 eV, so levels may lie further from one edge or both than is given, and one just inside the true gap may be missed. The edges' error also passes into the formation energies of charged states, and of those with a shallow or localised carrier.", "The remaining notes are on the crystal's structure and ground state.", "Learned potentials relaxed some other structures of this formula and put them higher, and DFT didn't calculate them, so one may still be lower."], "on_the_method": {"known_error": "Twenty donors' levels were 0.15 eV from measured ones on average, but the seven deeper than 0.1 eV were 0.4 off and the worst 1.4; formation energies were 0.5 eV off for Schottky and Frenkel pairs, nearly all in halides, and a like calculation of neutral oxygen vacancies was 0.8 eV off."}}, "run_times": {"this_property": ["Our DFT code, r²SCAN single point, 2 runs (2 atoms): 3 s (6×6×6 k-mesh) and 4 s (9×9×9 k-mesh) on 4 vCPUs (AMD EPYC).", "Our DFT code, r²SCAN single point with band energies, 2 runs (2 atoms, 6×6×6 k-mesh): 4 s (bands at 47 k-points) and 4 s (bands at 3 k-points) on 4 vCPUs.", "Our DFT code, HSE06 single point with band energies (2 atoms, 5×5×5 k-mesh, bands at 1 k-point): 5 s on 16 vCPUs (AMD EPYC).", "Our DFT code, r²SCAN single point with band energies (2 atoms, 7×7×7 k-mesh, bands at 4 k-points): 4 s on 4 vCPUs (AMD EPYC).", "Our DFT code, r²SCAN DFPT Γ-point phonons, permittivity and Born charges with their ground state (2 atoms, 6×6×6 k-mesh, further k-points of its own for the field's response): 8 s on 4 vCPUs (AMD EPYC).", "pydefect, finite-size charge corrections, 10 runs: 2 to 4 s each on 4 vCPUs (AMD EPYC), summing to 25 s.", "Its runs, timed or not, include those on the perfect crystal, and any on an element, but not those behind its hull of competing phases."]}}